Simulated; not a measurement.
{"formula": "Zn2SnGeAs4", "space_group": "I-4", "property": "surface energy and band edges", "of": {"face": "(1 1 0)", "terminations": ["As, with ZnGe at 0.10 Å beneath it as cut", "ZnSnAs2, with As at 1.94 Å beneath it as cut"]}, "method": {"name": "r²SCAN on a slab, with HSE06 for the band edges that are marked so", "program": "dft", "known_error": "In our tests on ten faces, ionisation energies were on average 0.4 eV off in HSE06 and 0.8 in r²SCAN, and up to 1.1 and 1.7 too low (MgO), and seven faces' affinities 0.3 and 0.4 eV off on average, and up to 0.9 and 1.2; the surface energy is untested."}, "notes": ["The cut breaks 4.3 Zn–As (2.45 to 2.47 Å), 2.1 Ge–As (2.45 Å) and 2.1 Sn–As (2.61 Å) bonds per nm², for the two new faces together.", "The slab's two sides differ, so its energy and stress are their means, and any pair of numbers is in the order of the terminations.", "The slab is bare and stoichiometric. A learned potential (PET-OMat) chose its cut and starting positions, from which r²SCAN relaxed it, with its middle held. A reconstruction may have been missed.", "The values leave out spin–orbit coupling."], "caution": "The crystal's structure or ground state is in some doubt; see the notes after the results.", "structure": {"cell": {"a": 5.768, "c": 11.494}, "sites": [["Zn", "2a", 0, 0, 0], ["Zn", "2c", 0, 0.5, 0.25], ["Sn", "2b", 0, 0, 0.5], ["Ge", "2d", 0, 0.5, 0.75], ["As", "8g", 0.236, 0.2392, 0.8698]], "relaxed_in": "r²SCAN", "starting_structure": "a calculated one from the Open Quantum Materials Database", "slab": {"atoms": 40, "thickness_A": 20.4, "surface_cell": {"a": 7.05, "b": 7.05, "gamma": 109.3}}}, "values": {"mean_surface_energy_J_per_m2": 0.68, "ionisation_energy_eV": [5.13, 5.0], "electron_affinity_eV": [4.65, 4.52], "ionisation_energy_hse06_eV": [5.31, 5.18], "electron_affinity_hse06_eV": [4.43, 4.3], "mean_tensile_surface_stress_averaged_over_directions_N_per_m": 0.6, "outer_atoms_move_out_from_slab_middle_A": [{"As": 0.12}, {"As": {"least": 0.07, "greatest": 0.33}, "Zn": -0.47, "Sn": -0.43}]}, "ground_state": {"method": "r²SCAN", "program": "dft", "energy_above_hull_meV_per_atom": 6, "magnetic_order": "none"}, "notes_on_the_results": {"notes": ["The remaining notes are on the crystal's structure and ground state.", "In r²SCAN, a gap as narrow as this crystal's is often half the real one, or less."]}, "run_times": {"this_property": ["The learned potential PET-OMat, first guess at the structure, which DFT may not use (8 atoms): 10 s on 4 vCPUs (AMD EPYC).", "The learned potential PET-OMat, screening and relaxations of candidate slabs, 3 runs (at most 128 atoms): from 65 s (1 face) to 4.3 min (14 faces) on 16 vCPUs (AMD EPYC), summing to 6.8 min.", "r²SCAN single point, 29 runs: from 12 s (16 atoms, 96 k-points) to 5.5 min (64 atoms, 48 k-points, cell with vacuum) on 16 vCPUs (AMD EPYC), summing to 46 min.", "r²SCAN single point, 3 runs: from 18 s (8 atoms, 144 k-points) to 46 s (24 atoms, 9 k-points, cell with vacuum) on 4 vCPUs (AMD EPYC), summing to 83 s.", "r²SCAN relaxation in a fixed cell, 10 runs (cell with vacuum): from 44 s (24 atoms, 16 k-points, 7 steps) to 6.2 min (64 atoms, 24 k-points, 7 steps) on 16 vCPUs (AMD EPYC), summing to 24 min.", "r²SCAN single point with band energies, 2 runs (cell with vacuum): 80 s (40 atoms, 16 k-points, bands at 20 k-points) and 4.0 min (64 atoms, 15 k-points, bands at 22 k-points) on 16 vCPUs (AMD EPYC).", "r²SCAN single point with band energies, 2 runs (8 atoms, bands at 1 k-point): 8 s (5×5×5 k-mesh) and 9 s (75 k-points) on 4 vCPUs (AMD EPYC).", "HSE06 single point with band energies (8 atoms, 75 k-points, bands at 3 k-points): 36 s on 16 vCPUs (AMD EPYC).", "HSE06 single point, 4 runs (cell with vacuum): from 11 min (24 atoms, 9 k-points) to 79 min (48 atoms, 6 k-points) on 16 vCPUs (AMD EPYC), summing to 3.0 h.", "Together these used 70 vCPU-hours.", "These runs were for 5 cuts of its faces together."]}}